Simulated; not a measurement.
{"formula": "CaGaO(BO3)", "space_group": "Ccc2", "property": "band gap under pressure", "method": {"name": "r²SCAN, from cells of slightly less and more volume with the shape and atoms relaxed, at 0 K", "program": "dft", "known_error": "In our tests of r²SCAN on nine mostly stiff crystals without moments, the gap's dE/d ln V was on average 1.0 eV from the measured one and its dE/dP 7 meV per GPa, though a soft crystal's error per GPa can be many times that."}, "notes": ["The remaining notes are on the crystal's structure and ground state.", "The gap in r²SCAN is typically 20 to 30% too narrow, by our tests."], "values": {"gap_slope_with_pressure_meV_per_GPa": 37.1, "gap_slope_with_log_volume_eV": -3.25, "least_direct_gap_slope_with_log_volume_eV": -5.18, "hydrostatic_bulk_modulus_GPa": 87.6}, "structure": {"cell": {"a": 8.302, "b": 15.485, "c": 5.846}, "sites": [["Ca", "8d", 0.1421, 0.0909, 0], ["Ga", "8d", 0.0178, 0.2941, 0.2731], ["B", "8d", 0.24, 0.3917, 0.5401], ["O", "8d", 0.0368, 0.2288, 0.0182], ["O", "8d", 0.129, 0.0569, 0.5735], ["O", "8d", 0.1528, 0.3701, 0.7333], ["O", "8d", 0.1971, 0.3641, 0.3229]], "relaxed_in": "r²SCAN", "starting_structure": "a measured one from the Crystallography Open Database"}, "ground_state": {"method": "r²SCAN", "program": "dft", "energy_above_hull_meV_per_atom": 10, "band_gap_eV": 4.68, "magnetic_order": "none"}, "notes_on_the_results": {"notes": ["With 2% less and more volume (steps of 0.02 in ln V), and the shape and atoms relaxed, the pressure changes by +1.81 and −1.69 GPa, which is a bulk modulus of 87.6 GPa. Each 1% of volume changes a by 0.46%, b by 0.30% and c by 0.24%.", "The r²SCAN gap changes by +63 meV when squeezed and by −67 meV when stretched, so dE/d ln V is −3.25 eV and dE/dP is 37.1 meV per GPa.", "The least direct gap changes by +102 meV when squeezed and by −105 meV when stretched, so its dE/d ln V is −5.18 eV and its dE/dP is 59.1 meV per GPa."]}, "run_times": {"this_property": ["r²SCAN relaxation in a fixed cell, 8 runs (28 atoms, 120 k-points): from 20 s (3 steps) to 49 s (5 steps) on 16 vCPUs (AMD EPYC), summing to 4.5 min.", "r²SCAN single point with band energies, 3 runs (28 atoms, 24 k-points): from 13 s (bands at 28 k-points) to 14 s (bands at 32 k-points) on 16 vCPUs (AMD EPYC), summing to 40 s.", "Together these used 83 vCPU-minutes."]}}